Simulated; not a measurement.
{"material": "amorphous Mg₀.₆Y₀.₄O₁.₂ on GaN", "family": "amorphous insulators on GaN and silicon carbide", "design": {"channel": "GaN", "host": "Mg", "guest": "Y", "share": 0.4, "nitrogen": 0}, "what": "one cell of amorphous Mg₀.₆Y₀.₄O₁.₂", "formula": "Mg30Y20O60", "method": "Quenched from the melt with the learned potential PET-MAD, which also gave the vibrations, and relaxed with its cell in r²SCAN (our DFT code). The gap with vibrations is from one snapshot, so its difference from the gap at rest is noisy. A gap is at Γ. It passes over one filled level for every 20 anions, and up to as many empty ones that are spread over fewer than ten atoms. The optical permittivity is from r²SCAN in VASP.", "check_against_measurements": {"summary": "Barriers for holes were compared with 18 photoemission values from three groups, mostly of simple oxides on GaN. A change of insulator within one group's values was 0.63 eV off, against 1.03 eV for predicting no change, but among the metal oxides alone it was hardly better than predicting no change. Barriers for electrons failed the same check (1.6 eV off, no better than no change), and oxynitrides, the interface's own dipole and the other properties are unchecked.", "properties": {"barrier for holes": {"bar": "missed, with an error in a change of 0.63 eV, where 0.5 was allowed and predicting no change gives 1.03", "least_change_taken_as_resolved": "0.65 eV"}}, "failed": {"barrier for electrons": "an error in a change of 1.63 eV, against a bar of 0.50 and 1.60 for predicting no change"}}, "caveats": ["The hybrid's gaps of these glasses can miss those of real films by about 2 eV either way. Silica's is 9.9 eV against a measured 8.9 (Afanas'ev and Stesmans, 2000), and MgO's barriers on GaN are 2.3 eV for holes and 0.1 for electrons, against a measured 1.2 and 2.8 (Supardan and colleagues, 2019)."], "caution": "Some of these results are doubtful; see the notes after them.", "quench_ps": 13.8, "partly_crystallised": false, "density_g_cm3": 3.982, "optical_permittivity_zz": 3.386, "gap_ev": {"r2scan": 3.934, "hse06": 4.879, "dielectric_dependent_pbe0": 6.023, "dielectric_dependent_pbe0_with_vibrations": 5.878}, "cations": {"Mg": {"anions_around": 4.4, "median_bond_angstrom": 2.011}, "Y": {"anions_around": 6.2, "median_bond_angstrom": 2.285}}, "largest_force_left_ev_angstrom": 0.037, "structure_from_learned_potential": {"lattice_angstrom": [[11.305, 0.0, 0.0], [0.0, 11.305, 0.0], [0.0, 0.0, 11.305]], "sites_fractional": [["Mg", 0.365, 0.4952, 0.6323], ["O", 0.4666, 0.5919, 0.7548], ["Y", 0.3845, 0.0469, 0.1713], ["Mg", 0.3313, 0.1937, 0.8262], ["O", 0.6932, 0.5118, 0.0722], ["O", 0.7232, 0.6187, 0.8142], ["O", 0.623, 0.7356, 0.4688], ["Y", 0.2929, 0.5681, 0.3395], ["Y", 0.1015, 0.4163, 0.5186], ["O", 0.4962, 0.3655, 0.0097], ["Y", 0.6614, 0.9681, 0.2091], ["O", 0.2575, 0.7658, 0.3595], ["O", 0.1874, 0.0855, 0.5632], ["O", 0.9262, 0.3999, 0.8686], ["Y", 0.1901, 0.9504, 0.7036], ["Mg", 0.2171, 0.8926, 0.9545], ["Y", 0.9225, 0.8022, 0.6851], ["O", 0.1806, 0.5699, 0.9153], ["Mg", 0.5315, 0.0978, 0.4372], ["Mg", 0.9658, 0.9818, 0.8771], ["O", 0.4005, 0.1402, 0.9912], ["Mg", 0.1529, 0.6623, 0.7429], ["Mg", 0.38, 0.3128, 0.3195], ["O", 0.8825, 0.7489, 0.5055], ["Y", 0.5774, 0.5083, 0.9037], ["O", 0.4825, 0.8885, 0.2502], ["O", 0.9953, 0.2133, 0.076], ["O", 0.9665, 0.6158, 0.747], ["O", 0.1298, 0.0298, 0.9008], ["Mg", 0.2918, 0.5475, 0.0498], ["Mg", 0.0318, 0.1442, 0.6215], ["O", 0.6665, 0.7891, 0.098], ["O", 0.1043, 0.828, 0.058], ["O", 0.4449, 0.6238, 0.0089], ["Mg", 0.2409, 0.8063, 0.1835], ["Mg", 0.2979, 0.2324, 0.5592], ["O", 0.7979, 0.2492, 0.3391], ["Y", 0.1727, 0.099, 0.3685], ["O", 0.4197, 0.6031, 0.4984], ["O", 0.7349, 0.2514, 0.0814], ["O", 0.2477, 0.7926, 0.8171], ["Mg", 0.7698, 0.2818, 0.5044], ["Mg", 0.4957, 0.9761, 0.6965], ["O", 0.1095, 0.7896, 0.6183], ["O", 0.3344, 0.4331, 0.1811], ["Mg", 0.4494, 0.9786, 0.9236], ["Mg", 0.8354, 0.587, 0.483], ["Mg", 0.0378, 0.5881, 0.2347], ["Y", 0.7062, 0.8886, 0.9285], ["O", 0.1964, 0.5156, 0.6657], ["Mg", 0.8953, 0.3883, 0.3419], ["O", 0.9836, 0.4299, 0.2018], ["O", 0.3521, 0.0258, 0.7794], ["Mg", 0.4, 0.7198, 0.8631], ["Mg", 0.7424, 0.8544, 0.4848], ["Mg", 0.5553, 0.2645, 0.6892], ["O", 0.093, 0.5767, 0.3998], ["Mg", 0.8498, 0.1315, 0.043], ["O", 0.0094, 0.9807, 0.3748], ["O", 0.7329, 0.8826, 0.6638], ["O", 0.0616, 0.2629, 0.3762], ["O", 0.2254, 0.2932, 0.9274], ["O", 0.9857, 0.991, 0.705], ["O", 0.5447, 0.384, 0.3003], ["O", 0.8872, 0.8236, 0.8821], ["O", 0.8739, 0.1591, 0.5634], ["O", 0.8371, 0.9797, 0.1155], ["O", 0.7349, 0.9891, 0.3857], ["O", 0.4849, 0.6318, 0.2592], ["O", 0.6916, 0.5367, 0.5817], ["O", 0.9269, 0.6053, 0.0471], ["Y", 0.7605, 0.074, 0.6909], ["Mg", 0.4933, 0.7543, 0.1253], ["O", 0.2891, 0.3927, 0.4538], ["Y", 0.5976, 0.2035, 0.9536], ["Y", 0.6075, 0.696, 0.6689], ["Y", 0.8164, 0.4623, 0.7208], ["O", 0.3883, 0.3017, 0.6921], ["O", 0.3628, 0.1604, 0.4044], ["Y", 0.5875, 0.5436, 0.4084], ["Y", 0.9985, 0.9166, 0.188], ["O", 0.6285, 0.2, 0.5516], ["O", 0.5941, 0.0141, 0.0223], ["O", 0.4824, 0.9519, 0.5308], ["O", 0.9549, 0.7424, 0.2563], ["O", 0.7789, 0.5382, 0.3293], ["O", 0.8927, 0.4221, 0.5258], ["O", 0.1916, 0.6328, 0.1629], ["Mg", 0.8726, 0.0953, 0.3973], ["Mg", 0.0873, 0.6665, 0.0195], ["O", 0.6609, 0.3544, 0.8], ["O", 0.2396, 0.2053, 0.1748], ["Y", 0.1175, 0.4098, 0.8189], ["O", 0.5314, 0.8433, 0.8217], ["Mg", 0.6569, 0.2636, 0.243], ["O", 0.551, 0.1266, 0.2538], ["Mg", 0.1456, 0.162, 0.0103], ["Mg", 0.3429, 0.2981, 0.0596], ["Y", 0.4449, 0.8028, 0.4176], ["Mg", 0.5128, 0.4814, 0.1534], ["O", 0.8126, 0.0687, 0.8823], ["O", 0.3639, 0.8739, 0.0449], ["O", 0.1088, 0.2894, 0.665], ["O", 0.2044, 0.9731, 0.2216], ["Mg", 0.8747, 0.6513, 0.8916], ["Y", 0.867, 0.3991, 0.0481], ["O", 0.5828, 0.1089, 0.7767], ["Y", 0.7833, 0.6547, 0.1723], ["Mg", 0.0861, 0.2926, 0.2056], ["Y", 0.0687, 0.7747, 0.4312]]}, "structure_after_r2scan": {"lattice_angstrom": [[11.257, -0.073, -0.013], [-0.073, 11.303, -0.125], [-0.013, -0.125, 11.366]], "sites_fractional": [["Mg", 0.3627, 0.4987, 0.6291], ["O", 0.464, 0.5919, 0.7542], ["Y", 0.3875, 0.0436, 0.1675], ["Mg", 0.3372, 0.196, 0.8273], ["O", 0.6915, 0.5118, 0.0707], ["O", 0.7198, 0.6237, 0.8163], ["O", 0.6244, 0.7334, 0.4682], ["Y", 0.2926, 0.5681, 0.3385], ["Y", 0.1017, 0.417, 0.5164], ["O", 0.4967, 0.3645, 0.0061], ["Y", 0.6622, 0.9677, 0.2098], ["O", 0.2584, 0.7661, 0.3583], ["O", 0.1862, 0.0766, 0.5603], ["O", 0.9309, 0.3968, 0.863], ["Y", 0.1882, 0.9523, 0.7071], ["Mg", 0.2118, 0.8864, 0.9563], ["Y", 0.9205, 0.8056, 0.6865], ["O", 0.1827, 0.5654, 0.9153], ["Mg", 0.5269, 0.1022, 0.4396], ["Mg", 0.962, 0.9907, 0.8786], ["O", 0.4008, 0.1394, 0.9906], ["Mg", 0.1474, 0.6628, 0.7421], ["Mg", 0.3758, 0.3111, 0.3193], ["O", 0.8829, 0.7475, 0.5075], ["Y", 0.5744, 0.5089, 0.9016], ["O", 0.482, 0.8859, 0.2472], ["O", 0.0004, 0.2131, 0.0746], ["O", 0.9629, 0.6227, 0.7522], ["O", 0.1297, 0.0249, 0.9046], ["Mg", 0.2928, 0.5446, 0.0496], ["Mg", 0.0334, 0.1414, 0.6165], ["O", 0.6685, 0.7884, 0.0957], ["O", 0.1033, 0.8198, 0.0605], ["O", 0.4437, 0.624, 0.0072], ["Mg", 0.2409, 0.804, 0.1837], ["Mg", 0.2917, 0.2323, 0.5656], ["O", 0.7976, 0.2461, 0.3408], ["Y", 0.1752, 0.0978, 0.3672], ["O", 0.4205, 0.607, 0.4989], ["O", 0.7363, 0.255, 0.0851], ["O", 0.2457, 0.7921, 0.8159], ["Mg", 0.7717, 0.2814, 0.5055], ["Mg", 0.496, 0.9781, 0.6941], ["O", 0.1065, 0.7917, 0.6196], ["O", 0.3346, 0.4337, 0.1799], ["Mg", 0.4458, 0.9776, 0.9205], ["Mg", 0.8347, 0.5853, 0.4835], ["Mg", 0.0366, 0.5882, 0.237], ["Y", 0.7026, 0.8903, 0.929], ["O", 0.1935, 0.5165, 0.6653], ["Mg", 0.8947, 0.3869, 0.3396], ["O", 0.9831, 0.4289, 0.2002], ["O", 0.3524, 0.0288, 0.7758], ["Mg", 0.3965, 0.7193, 0.8636], ["Mg", 0.7441, 0.853, 0.4853], ["Mg", 0.5569, 0.2668, 0.6901], ["O", 0.0928, 0.5769, 0.4001], ["Mg", 0.8508, 0.134, 0.05], ["O", 0.0105, 0.9798, 0.374], ["O", 0.7324, 0.8854, 0.6636], ["O", 0.0631, 0.2624, 0.3746], ["O", 0.2269, 0.2911, 0.9277], ["O", 0.982, 0.997, 0.708], ["O", 0.5421, 0.3819, 0.2988], ["O", 0.885, 0.8319, 0.8829], ["O", 0.8742, 0.1592, 0.5631], ["O", 0.8387, 0.9822, 0.1176], ["O", 0.74, 0.9816, 0.3823], ["O", 0.4902, 0.6308, 0.2587], ["O", 0.6907, 0.5363, 0.5823], ["O", 0.9227, 0.6042, 0.046], ["Y", 0.763, 0.0767, 0.6939], ["Mg", 0.4948, 0.7517, 0.1243], ["O", 0.2891, 0.3979, 0.4527], ["Y", 0.6016, 0.2031, 0.9538], ["Y", 0.6038, 0.6956, 0.668], ["Y", 0.817, 0.4684, 0.7226], ["O", 0.3896, 0.3037, 0.6945], ["O", 0.3612, 0.1643, 0.4104], ["Y", 0.5866, 0.5419, 0.4088], ["Y", 0.9983, 0.9135, 0.1881], ["O", 0.6284, 0.2025, 0.552], ["O", 0.5909, 0.0149, 0.0238], ["O", 0.4852, 0.9531, 0.5282], ["O", 0.9533, 0.741, 0.2585], ["O", 0.7782, 0.5344, 0.3295], ["O", 0.894, 0.4231, 0.5269], ["O", 0.1911, 0.6287, 0.1633], ["Mg", 0.8732, 0.0937, 0.3969], ["Mg", 0.0871, 0.6579, 0.0206], ["O", 0.6649, 0.3575, 0.8005], ["O", 0.245, 0.2058, 0.1777], ["Y", 0.1229, 0.4047, 0.8158], ["O", 0.5287, 0.8447, 0.8186], ["Mg", 0.6568, 0.263, 0.2452], ["O", 0.5514, 0.1243, 0.2572], ["Mg", 0.1505, 0.1596, 0.0116], ["Mg", 0.3449, 0.2975, 0.0602], ["Y", 0.4488, 0.8021, 0.4146], ["Mg", 0.5152, 0.4788, 0.153], ["O", 0.8079, 0.0748, 0.8875], ["O", 0.3628, 0.8722, 0.0408], ["O", 0.1214, 0.2849, 0.6563], ["O", 0.2057, 0.9719, 0.2195], ["Mg", 0.871, 0.6619, 0.8956], ["Y", 0.8684, 0.4016, 0.0426], ["O", 0.5834, 0.112, 0.7757], ["Y", 0.7793, 0.653, 0.1752], ["Mg", 0.0889, 0.2935, 0.2059], ["Y", 0.0687, 0.7773, 0.4327]]}, "notes_on_the_results": {"known_limit": "Against 12 measured cases on GaN and SiC, ten of this method's conduction edges were within about 0.8 eV, as often high as low. MgO's was about 3 eV too low, and that of an oxide of Al and Ti 1.5 eV too high. So a change in the barrier for electrons between insulators was no better than predicting none. "}, "run_times": ["r²SCAN and HSE06 on the channel's crystal in our DFT code (4 atoms): 11 s on 16 vCPUs (Intel Xeon).", "melt, quench and vibrations of the glass with PET-MAD, 6 runs (110 atoms): 3,032 to 3,095 s each on 4 vCPUs (AMD EPYC).", "r²SCAN relaxation of the glass in our DFT code, 6 runs (110 atoms): 83 to 278 s each on 16 vCPUs (AMD EPYC, Intel Xeon).", "levels of the glass in our DFT code, once with HSE06 and twice with dielectric-dependent PBE0, 6 runs (110 atoms): 227 to 669 s each on 16 vCPUs (AMD EPYC, Intel Xeon).", "melt and quench of the insulator on the channel with PET-MAD, 10 runs (298 atoms): 686 to 2,311 s each on 16 vCPUs (AMD EPYC, Intel Xeon).", "r²SCAN relaxation of the stack in our DFT code, 10 runs (388 atoms): 307 to 519 s each on 16 vCPUs (AMD EPYC, Intel Xeon)."]}